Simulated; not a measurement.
{"formula": "BaAgAuF6", "space_group": "C2", "property": "Mössbauer parameters", "of": {"nucleus": "197Au"}, "method": {"name": "r²SCAN", "program": "dft", "known_error": "Those of linear gold(I) were 11 to 38% too small, and those of square-planar gold(III) up to 1.9 mm/s off, most of all where the measured one is near zero."}, "notes": ["Spin–orbit coupling is left out, which can move the gradients at and beside Au. In our tests it moved some heavy elements' by next to nothing, and Bi's in Bi₂Se₃ by over half.", "The remaining notes are on the crystal's structure and ground state.", "r²SCAN puts Cu's and Ag's filled d levels too high, so such a compound's gap is typically 1 to 2 eV too narrow, and can close."], "values": {"sites": {"Au": {"isomer_shift_mm_per_s": null, "quadrupole_splitting_mm_per_s": -1.51, "Vzz_1e21_V_per_m2": -14.1, "asymmetry": 0.31, "Vzz_axis": "along b"}}}, "structure": {"cell": {"a": 8.049, "b": 5.783, "c": 7.74, "beta": 120.33}, "sites": [["Ag", "2a", 0, 0, 0], ["Ba", "2b", 0, 0.7014, 0.5], ["Au", "2a", 0, 0.5026, 0], ["F", "4c", 0.134, 0.9891, 0.3207], ["F", "4c", 0.1599, 0.5063, 0.8777], ["F", "4c", 0.2217, 0.5043, 0.2668]], "relaxed_in": "r²SCAN", "starting_structure": "a calculated one from the Alexandria database"}, "ground_state": {"method": "r²SCAN", "program": "dft", "energy_above_hull_meV_per_atom": 73, "magnetic_order": "none"}, "notes_on_the_results": {"notes": ["The parameters are for atoms at rest. Velocities are for the γ ray of 77.3 keV. The splitting has the sign of eQVzz, for the ground level's tabulated quadrupole moment Q of +547 mb (Stone, IAEA, INDC(NDS)-0833, 2021).", "At Au the isomer shift comes out as −0.17 mm/s.", "By Löwdin's projections in the DFT code, Au's d orbitals hold 8.87 electrons, and dxy + dx²−y² − (dxz + dyz)/2 − dz² is −0.81, with z along the axis of Vzz. These counts move charge from anions to cations, so they compare only between sites with like neighbours, and to about 0.03 electron. A positive imbalance makes Vzz more positive, but uneven p orbitals, which aren't counted, often outweigh it.", "The isomer shift is against a source in Pt, from the density at the nucleus by a straight line that is fitted to the measured shifts of 12 sites. It misses those by nearly a fifth of their range, so the shift isn't given as a value.", "The remaining notes are on the crystal's structure and ground state.", "The crystal's relaxation began in space group P1 with 9 atoms in the primitive cell, and ended within 0.03 Å of the higher symmetry of space group C2."]}, "run_times": {"this_property": ["r²SCAN single point with electric field gradients (9 atoms, 280 k-points): 38 s on 4 vCPUs (Intel Xeon).", "r²SCAN single point (9 atoms, 280 k-points): 19 s on 16 vCPUs (AMD EPYC).", "Together these used 7.6 vCPU-minutes."]}}